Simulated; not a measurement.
{"formula": "Sr3CaRh", "space_group": "C222_1", "property": "orbital make-up of the electronic states", "method": {"name": "r²SCAN+rVV10, with Löwdin's projections of the states", "program": "our DFT code", "known_error": "In our tests on 61 crystals, our DFT code and VASP agreed within 0.05 eV on a centre and 1 point on a share nine times in ten, but another choice of orbitals often changes a share by 10 to 60% of itself, and typically moves a centre by 0.1 eV, or by 0.3 for an early metal's d and 0.7 for a metal's p."}, "notes": ["Our DFT code projects the states on free atoms' orbitals, made orthogonal by Löwdin's method, and our own script averages over energy, so counts and shares are approximate.", "A shell's centre is the mean energy of the middle 80% of its filled states, over all its element's atoms, and its marks are the means around their 10% and 90% points. Its count includes its share of the bonds, so a formally empty shell has one too.", "Energies are from the Fermi level, and states are counted down to −12 eV. A shell may have gaps between its marks, so its centre is a mean and needn't be a level. Weight in a distant band can pull a mark far out, and the centre too.", "Densities of states are of both spins, and are converged to about 5%, except beside narrow peaks and in dips. Those at the Fermi level are averaged over about 0.1 eV, so beside a steep edge they take in its tail.", "The rest of the states lies in shells that aren't named, such as most elements' outer s, or in no orbital, as between the atoms. Most metals' empty p shells aren't projected on, so their neighbours' counts and shares take in part of that weight.", "The empty d shells of Sr and Ca are projected on for the shares, and not for the counts.", "The d shells of Sr and Ca are wide enough to take in part of the neighbours' states, so their weight at the Fermi level can be too high."], "structure": {"cell": {"a": 8.256, "b": 14.578, "c": 6.876}, "sites": [["Sr", "4b", 0, 0.0768, 0.25], ["Sr", "8c", 0.2463, 0.3354, 0.2291], ["Ca", "4b", 0, 0.5724, 0.25], ["Rh", "4a", 0.7409, 0, 0]], "relaxed_in": "r²SCAN+rVV10", "starting_structure": "a calculated one from the Alexandria database"}, "values": {"filled_shells": {"Rh 4d": {"electrons_per_atom": 9.2, "centre_eV": -1.75, "lower_mark_eV": -2.0, "upper_mark_eV": -1.4}}, "states_at_the_fermi_level_per_eV_per_atom": 0.64, "mean_states_per_eV_per_atom_in_ranges_from_the_fermi_level": {"−1.5 to 0 eV": 0.72, "−0.3 to 0 eV": 0.79, "0 to 0.3 eV": 0.52, "0 to 1.5 eV": 0.94}, "shares_at_the_fermi_level_percent": {"Sr 4d": 59, "Ca 3d": 11, "Rh 4d": 3, "the rest": 26}, "states_at_the_fermi_level_per_eV_per_atom_of_its_element": {"Sr 4d": 0.64, "Ca 3d": 0.36, "Rh 4d": 0.11}}, "ground_state": {"method": "r²SCAN+rVV10", "program": "our DFT code", "energy_above_hull_meV_per_atom": 31, "magnetic_order": "none"}, "notes_on_the_results": {"notes": ["Within 1.5 eV of the Fermi level the density of states, per eV and atom and averaged over about 0.1 eV, is highest (1.38) at the lower end of that range. Within 1.5 eV of the Fermi level it is lowest (0.49) at +0.25 eV."]}, "run_times": {"this_property": ["Our DFT code, r²SCAN+rVV10 single point with density of states, 2 runs (10 atoms, 5×5×5 k-mesh, 810-point k-mesh for the density of states): 60 to 66 s each on 16 vCPUs (AMD EPYC).", "Of these, the runs added for the analysis of the shells (methods run: r²SCAN+rVV10) used 16 vCPU-minutes.", "Of these, the runs added for the analysis of the Fermi level (methods run: r²SCAN+rVV10) used 18 vCPU-minutes.", "A calculation may also rest on runs that weren't added for it."]}}